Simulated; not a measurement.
{"formula": "TiMnIrZn", "space_group": "F-43m", "property": "magnetic ground state among collinear orders", "method": {"name": "r²SCAN", "program": "dft", "known_error": "On metals of V to Ni other than oxides and halides in our tests, it told rightly whether a magnet has a net moment or is an antiferromagnet in 82 of 96, made strong magnets' net moments 14% too large on average, and gave moments to 13 of 22 that have no magnetic order. Its competing phases and elements may have used any of our builds. Put on one zero, their energies agreed within 0.13 meV per atom in nine of ten, but about one magnetic run in fifty ended in another state."}, "notes": ["The moments are spins alone, and a site's is that within a sphere whose radius is about 0.4 of its atom's shortest bond.", "The values with spin–orbit coupling rest on a further run, with no atom moved and the spins started along c. All the others leave it out.", "Moments that are too large can reverse the polarisation's sign, as they do in iron.", "In our tests r²SCAN made most magnetic metals' net moments too large, a few by over half. A weak moment can be several times too large, and even a large one may not be real."], "caution": "Some of these results are doubtful; see the notes after them.", "structure": {"cell": {"a": 6.123}, "sites": [["Ti", "4a", 0, 0, 0], ["Mn", "4c", 0.25, 0.25, 0.25], ["Ir", "4d", 0.75, 0.75, 0.75], ["Zn", "4b", 0.5, 0.5, 0.5]], "relaxed_in": "r²SCAN", "starting_structure": "a calculated one from the Open Quantum Materials Database"}, "values": {"magnetic_order": "ferromagnetic", "kind_of_order_is_decided_in_this_method": true, "net_moment_μB_per_formula_unit": 3.73, "magnetisation_T": 0.76, "site_moments_μB": {"Ti": -0.32, "Mn": 3.82, "Ir": 0.28}, "spin_polarisation_at_fermi_level_percent": -15, "with_spin_orbit": {"sizes_of_spin_moments_μB": {"Ti": 0.33, "Mn": 3.81, "Ir": 0.28}, "net_spin_moment_μB_per_formula_unit": 3.7}, "without_it_on_the_same_k_points": {"sizes_of_spin_moments_μB": {"Ti": 0.33, "Mn": 3.81, "Ir": 0.28}, "net_spin_moment_μB_per_formula_unit": 3.7}, "list_of_orders": [{"order": "parallel spins", "energy_meV_per_magnetic_atom": 0}, {"order": "spins opposed in 1/4 of the Mn–Mn pairs at 4.33 Å and half at 6.12 Å", "energy_meV_per_magnetic_atom": 38}, {"order": "spins opposed in half of the Mn–Mn pairs at 4.33 Å and all at 6.12 Å", "energy_meV_per_magnetic_atom": 85}, {"order": "spins opposed in 2/3 of the Mn–Mn pairs at 4.33 Å and none at 6.12 Å", "energy_meV_per_magnetic_atom": 103}]}, "ground_state": {"method": "r²SCAN", "program": "dft", "energy_above_hull_meV_per_atom": 29}, "notes_on_the_results": {"notes": ["By their coarse meshes of k-points, the list's energies can be several meV off.", "The polarisation is averaged over about 0.1 eV, and is negative since it favours the minority spin.", "The opposed moments on Ti are too small to count in the order's name, and over 0.5 μB they would make it ferrimagnetic.", "This is the lowest state found from six collinear starts. The list's distances and energies, per Mn, are from rougher runs with fewer k-points, on the structure relaxed from parallel spins. With the two compared states relaxed and with the full k-points, the best other state of short period (spins opposed in half of the pairs at 4.33 Å and all at 6.12 Å) lies 75 meV per Mn higher. An order that turns over less often, as with two layers up and two down, or unevenly, as with one spin in four, lies closer to parallel spins, at +38 meV per Mn with the full k-points, but isn't counted as the best other state. The list leaves out further states, from +105 up.", "It isn't a half-metal: the minority spin has a gap of 0.79 eV, but the Fermi level lies 0.16 eV above it."]}}